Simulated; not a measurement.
{"formula": "P3TeO9", "space_group": "Cc", "property": "effective masses", "method": {"name": "r²SCAN without spin–orbit coupling or phonons, as the bare bands' conductivity masses, averaged over each edge's carriers at 300 K", "program": "The DFT code and BoltzTraP2 26.3.1"}, "notes": ["A carrier's mass is the harmonic mean over directions.", "The distance to the next band is the least at one k-point, among the states within 0.1 eV of the edge.", "A density-of-states mass is that of one band with both spins which would hold as many carriers.", "Spin–orbit coupling on its heavy atoms can change the masses markedly.", "The moments are held in their order, which a real crystal may have lost at 300 K. Another order, even of nearly the same energy, can halve or double a heavy mass.", "Coordinates of k are in the reciprocal axes of the conventional cell.", "The remaining notes are on the crystal's structure and ground state.", "r²SCAN can choose the wrong magnetic order, or give one to a crystal that really has none."], "caution": "Some of these results are doubtful; see the notes after them.", "structure": {"cell": {"a": 13.209, "b": 7.238, "c": 9.783, "beta": 129.43}, "sites": [["P", "4a", 0, 0.0518, 0], ["P", "4a", 0.0911, 0.378, 0.9348], ["P", "4a", 0.215, 0.1208, 0.843], ["Te", "4a", 0.3636, 0.2386, 0.6698], ["O", "4a", 0.0844, 0.1053, 0.6413], ["O", "4a", 0.1018, 0.2086, 0.0566], ["O", "4a", 0.1516, 0.457, 0.5488], ["O", "4a", 0.1936, 0.3016, 0.9082], ["O", "4a", 0.2224, 0.0478, 0.4373], ["O", "4a", 0.3299, 0.1529, 0.8472], ["O", "4a", 0.3933, 0.384, 0.5025], ["O", "4a", 0.4506, 0.4743, 0.8238], ["O", "4a", 0.4564, 0.1198, 0.2629]], "relaxed_in": "r²SCAN", "starting_structure": "a calculated one from the Alexandria database"}, "values": {"electron_mass_mₑ": 22, "electron_masses_by_direction_mₑ": {"along b": 17, "normal to the bc plane": 18, "along c": 39}, "electron_density_of_states_mass_mₑ": 13, "effective_density_of_conduction_states_at_300_K_per_cm3": 1.2e+21, "conduction_bottom_at": "zone-boundary point k = (1, 0, −0.5)", "distance_to_the_next_conduction_band_of_its_spin_eV": 0.0, "distance_to_the_conduction_bottom_of_the_other_spin_eV": 1.57, "hole_mass_mₑ": 26, "hole_masses_by_direction_mₑ": {"along b": 19, "at 13° from [101]": 24, "at 8° from [10−1]": 49}, "hole_density_of_states_mass_mₑ": 16, "effective_density_of_valence_states_at_300_K_per_cm3": 1.6e+21, "valence_top_at": "near k = (0.33, 0, −0.5)", "distance_to_the_next_valence_band_of_its_spin_eV": 0.0, "distance_to_the_valence_top_of_the_other_spin_eV": 1.56}, "ground_state": {"method": "r²SCAN", "program": "dft", "energy_above_hull_meV_per_atom": 69, "magnetic_order": "ferromagnetic", "kind_of_order_is_decided_in_this_method": false}, "notes_on_the_results": {"notes": ["Two bands of one spin meet at the conduction bottom, to within 5 meV.", "HSE06 puts the valence top near k = (0, 0.61, 0), so the holes' masses may differ from these.", "The remaining notes are on the crystal's structure and ground state.", "The magnetic order is undecided, since the lowest states are too close to rank with confidence.", "Where a spin is spread over several atoms, as here, the gap in r²SCAN was typically about half of HSE06's in our tests."], "on_the_method": {"known_error": "We have no test on magnets or on bands as narrow as its electrons' and holes', whose masses depend strongly on the functional, and whose real carriers often hop as small polarons."}}, "run_times": {"this_property": ["r²SCAN single point with band energies, 5 runs (26 atoms, 144 k-points, spin-polarised): from 36 s (bands at 2 k-points) to 4.1 min (bands at 320 k-points) on 16 vCPUs, summing to 8.8 min.", "BoltzTraP2, band interpolation and Boltzmann transport (26 atoms, 4 bands, 242 irreducible k-points): 3 s on 4 vCPUs (AMD EPYC).", "Together these used 2.4 vCPU-hours."]}}